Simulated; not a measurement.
{"formula": "As2O3", "space_group": "P2_1/c", "property": "an error bar on a formation energy", "method": {"name": "BEEF-vdW's ensemble, starting from the crystal as relaxed in r²SCAN+rVV10", "program": "VASP 6.6.1", "settings": {"compare": "elements"}, "run_in": "BEEF-vdW", "as_run": ["Energies in BEEF-vdW, by VASP. Each spread is one standard deviation over its ensemble of functionals, with the structures and densities held.", "The crystal was relaxed again in BEEF-vdW, and its volume grew by 23.3%."], "by_quantity": ["formation energy: BEEF-vdW, with its ensemble's spread"], "in_general": "The crystal, its elements and competing phases are relaxed in BEEF-vdW, a trained functional with an ensemble of variants (Wellendorff et al., 2012). Of our 124 nonmagnetic compounds, 65% had a measured enthalpy within one spread. BEEF-vdW's formation enthalpies were 0.18 eV per atom too shallow for insulators, 0.12 for carbides, nitrides and borides, and about right for intermetallics. The spread misses errors that all variants share, as in NiO. VASP gives the energies, their parts, forces and stresses, and ASE makes the ensemble's members from the parts. Our own scripts step the structures to their minima, take differences between phases, and work out the members' spread and shares."}, "notes": ["Energies in BEEF-vdW, by VASP. Each spread is one standard deviation over its ensemble of functionals, with the structures and densities held.", "It wasn't set against any competing phase."], "values": {"formation_energy_in_BEEF-vdW_in_eV_per_atom": "-1.201 (relaxed again to a b axis 9% longer than its ground state's)", "spread_of_the_formation_energy_over_BEEF-vdW's_ensemble_in_eV_per_atom": "0.134 (relaxed again to a b axis 9% longer than its ground state's)"}, "structure": {"cell": {"a": 4.525, "b": 12.846, "c": 6.68, "beta": 127.92}, "sites": [["As", "4e", 0.1551, 0.1481, 0.1493], ["As", "4e", 0.2852, 0.099, 0.7412], ["O", "4e", -0.0005, 0.5998, 0.6564], ["O", "4e", 0.1408, 0.2177, 0.5678], ["O", "4e", 0.313, 0.6399, 0.4491]], "relaxed_in": "r²SCAN+rVV10", "starting_structure": "a measured one from the Crystallography Open Database"}, "notes_on_the_results": {"notes": ["The crystal was relaxed again in BEEF-vdW, and its volume grew by 23.3%.", "Formation energy: −1.201 eV per atom, with a spread of 0.134, from grey As (space group R-3m) and O₂ molecules.", "In BEEF-vdW the crystal relaxed again to a b axis 9% longer than its ground state's. So a difference from a value for the ground state's structure may be partly the structure's."], "on_the_method": {"uncertainty_of_the_calculation": {"formation energy": "0.13 eV per atom"}}}, "run_times": {"this_calculation": ["VASP, BEEF-vdW single point (20 atoms, 16 k-points, light settings): 97 s on 32 vCPUs (AMD EPYC).", "The learned potential PET-OMat, finite-difference Hessian to precondition DFT's relaxation, 3 runs (20 atoms): 12 s each on 4 vCPUs (AMD EPYC), summing to 36 s.", "VASP, BEEF-vdW relaxation, 3 runs (20 atoms): from 3.0 min (12 k-points, 3 steps) to 8.6 min (64 k-points, 3 steps) on 32 vCPUs, summing to 19 min.", "VASP, BEEF-vdW single point with its error ensemble (20 atoms, 64 k-points): 2.0 min on 32 vCPUs (AMD EPYC).", "VASP, BEEF-vdW single point with its error ensemble, 2 runs (2 atoms): 17 s (320 k-points) and 4.4 min (1 k-point, spin-polarised) on 16 vCPUs (AMD EPYC).", "Together these used 13 vCPU-hours."]}}